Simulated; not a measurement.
{"subject": "Diffusion of C in place of Si, with one Si vacancy, along the coincidence interface of tetragonal MoSi2(110) with O-terminated α-quartz SiO2(0001)", "series": ["Vacancies, alone or with a guest, diffusing along the coincidence interface of tetragonal MoSi2(110) with O-terminated α-quartz SiO2(0001), in which the moving element changes", "Diffusion of C in place of Si, with one Si vacancy, along interfaces of MoSi2 (C11b), in which the liner or cap changes"], "method": "Plane-wave PAW r²SCAN, at a cutoff of 540 eV, with no spin–orbit coupling, zero-point energy, tunnelling or entropy. The periodic cell has 260 sites and one defect, 13.6 Å from its images. Its size is fixed, as are the atoms at its second interface, 11.6 Å away. The perfect crystal's cell has 81 sites, and meshes that are about as dense. The perfect crystal's lowest form was also relaxed in r²SCAN in a cell of 432 sites. That changes its lowest energy by -0.60 eV in r²SCAN, -0.50 eV in PBEsol and -0.49 eV in RPBE, and the segregation energies count from there. The perfect crystal's barriers are still the smaller cell's. A learned potential proposed the defect's forms and the hops between them, some of several atoms at once, from 4.5 Å into the MoSi2, where heights are negative, to 1.0 Å beyond the interface. Any Si site of the SiO2 in that zone counted as the wire's do. The guest wasn't tried on the other sites of the SiO2 or inside that, where it may lie lower. An optimiser of ours then relaxed on r²SCAN's forces the forms that might be lowest, and the forms and saddles of the lowest routes, aiming at 0.03 eV/Å, on 2 k-points and with a Gaussian smearing of 0.25 eV. Those runs had no spin. It passed by those of the host's hops that the potential, corrected by the case's DFT results, put about 0.3 eV or more under their route's top. For some lesser hop it found only a path that stays under the route's top, and no saddle. Hops in which atoms pass from site to site in a ring round the cell, or that take an antisite about half its width from the rest of the defect, were left out. Each relaxed hop was traced from end to end, in steps that move no atom by more than about 1 Å, so a short one may have no points but its ends and its top. No frequencies were calculated. Each energy is a single point on 16 k-points, with a search for lower electronic states, extrapolated from a smearing of 0.15 eV. There the program solves a few k-points and interpolates to the rest, and the search's trials take a coarser mesh. The other methods are such single points on r²SCAN's deciding structures, on 16 k-points, scaled to their own volume of MoSi2: PBEsol (510 eV, lengths × 0.9978) and RPBE (510 eV, lengths × 1.0101). Lengths, charges and moments are r²SCAN's. A route is a chain of hops that carries C on without end, at least partly along the named direction, and its migration barrier is its highest point over that defect's lowest form. A guest and its vacancy or extra atom travel together, within about half the cell's width, so routes on which they part are left out. Of the host's atoms only Si was sent from site to site, so forms and routes with antisites weren't sought, though any that turned up count. They could raise or lower the barrier. Each migration barrier counts from the lowest state in its own cell, so where the interface binds the mover it can have a higher one than the crystal and still carry more.", "known_errors": "In random cases without a gap, a second search, twice as hard and on another potential, changed the easiest direction's value by 0.03 eV on average (2% of the mean value), and by over 0.1 eV in 4 of 32, and the other direction's by 0.02 eV on average (1% of the mean value), and by over 0.1 eV in 3 of 32. In tests, mostly of metals' grain boundaries, a new search in a cell of about twice the area changed the easiest direction's value by 0.15 eV on average (8% of the mean value), and by over 0.1 eV in 7 of 12, and the other direction's by 0.13 eV on average (6% of the mean value), and by over 0.1 eV in 3 of 11. One ordered boundary or interface at 0 K isn't a real one, which is more disordered and has many routes. In MoSi2 and WSi2 a defect's energy can converge slowly with the cell's size. So a weak binding's sign may differ at a lower coverage. ", "lab_check": "This sort missed its lab check, of activation energies along wires' interfaces. Differences between liners or caps were off by 0.39 eV, or 128% of their measured size. Real liners and caps are often amorphous, and ours are crystals.", "clean_interface": {"method": "r²SCAN", "surface_cells_of_wire_and_partner": [9, 7], "angle_between_their_shortest_lattice_vectors_deg": 19.0, "wire_strain_percent": 0, "partner_principal_strains_percent": [4.4, 4.0], "wire_thickness_A": 11.6, "partner_thickness_A": 11.3, "wire_atoms_in_a_full_layer": 27, "wire_atoms_added_at_the_interface": 6, "wires_outer_layers": [{"atoms": 6, "spacing_from_the_partners_first_layer_A": 0.84}, {"atoms": 27, "spacing_from_the_partners_first_layer_A": 2.99}], "pairs_across_the_interface": {"Mo-O": {"shortest_A": 1.95, "within_2.64_A": {"pairs_per_nm2": 2.5, "mean_A": 2.26}}, "Mo-Si": {"shortest_A": 3.43}, "Si-O": {"shortest_A": 1.62, "within_2.12_A": {"pairs_per_nm2": 7.5, "mean_A": 1.64}}, "Si-Si": {"shortest_A": 2.95}}, "work_of_parting_one_layer_within_the_wire_J_m2": 3.98, "partner": "Every layer of it has distorted, by 0.36 to 0.96 Å.", "found_by": "learned potentials' searches over translations and the number of the wire's formula units, with the lowest forms relaxed in r²SCAN. The orientation and termination were chosen, and the interface was kept sharp.", "antisites": "The clean interface already has Mo on a site of the crystal's Si (1.3 Å from the plane). Sites here are named by their atoms in the clean cell. So a guest or vacancy in such an atom's place is really on the other sublattice, and its binding includes that antisite's removal, while the other element in its place restores the crystal's order."}, "in_the_perfect_crystal": [{"defect": "C in place of Si, with one Si vacancy", "searched": {"PET-MAD": {"starts": 42, "forms": 17, "paths": 177}, "r²SCAN": {"forms": 3, "paths": 2, "further_tops_looked_at": 16}}, "forms": [{"form": "A", "C": {"neighbours_A": {"Mo": [2.2, 2.2, 2.21, 2.21]}, "next_atom_beyond_those_A": 3.36, "Voronoi_volume_A3": 15.1, "from_the_nearest_Si_site_A": 1.29, "Bader_charge_e": -1.05}, "emptiest_Si_site_before_it_was_emptied": {"neighbours_A": {"Si": [2.58, 2.63, 2.63, 2.63, 2.63, 3.2, 3.2, 3.2, 3.2], "Mo": [2.6, 2.6, 2.6, 2.6, 2.62]}, "next_atom_beyond_those_A": 4.11, "Voronoi_volume_A3": 13.4}, "nearest_atom_to_that_site_now_A": 1.29, "C_to_that_A": 1.29, "over_the_lowest_form_eV": {"r²SCAN": 0.0}}, {"form": "B", "C": {"neighbours_A": {"Si": [1.86, 1.86]}, "next_atom_beyond_those_A": 2.42, "Voronoi_volume_A3": 14.1, "from_the_nearest_Si_site_A": 1.7, "Bader_charge_e": -2.08}, "emptiest_Si_site_before_it_was_emptied": {"neighbours_A": {"Si": [2.58, 2.63, 2.63, 2.63, 2.63, 3.2, 3.2, 3.2, 3.2], "Mo": [2.6, 2.6, 2.6, 2.6, 2.62]}, "next_atom_beyond_those_A": 4.11, "Voronoi_volume_A3": 13.4}, "nearest_atom_to_that_site_now_A": 1.7, "C_to_that_A": 1.7, "over_the_lowest_form_eV": {"r²SCAN": 0.08}}, {"form": "C", "C": {"neighbours_A": {"Si": [1.91, 1.91]}, "next_atom_beyond_those_A": 2.46, "Voronoi_volume_A3": 14.5, "from_the_nearest_Si_site_A": 1.68, "Bader_charge_e": -2.0}, "emptiest_Si_site_before_it_was_emptied": {"neighbours_A": {"Si": [2.58, 2.63, 2.63, 2.63, 2.63, 3.2, 3.2, 3.2, 3.2], "Mo": [2.6, 2.6, 2.6, 2.6, 2.62]}, "next_atom_beyond_those_A": 4.11, "Voronoi_volume_A3": 13.4}, "nearest_atom_to_that_site_now_A": 1.68, "C_to_that_A": 1.68, "over_the_lowest_form_eV": {"r²SCAN": 0.16}}], "main_hops": [{"hop": 1, "between_forms": ["C", "C"], "atoms_that_move_A": [["C", 2.09]], "C_at_the_top": {"neighbours_A": {"Mo": [2.11, 2.11], "Si": [2.58, 2.58, 2.58, 2.58]}, "next_atom_beyond_those_A": 3.26, "Voronoi_volume_A3": 15.4, "Bader_charge_e": -0.82}, "top_over_its_two_ends_eV": {"r²SCAN": [0.64, 0.64]}, "top_over_the_lowest_form_eV": {"r²SCAN": 0.8}}, {"hop": 2, "between_forms": ["C", "B"], "atoms_that_move_A": [["Si", 2.72]], "Si_at_the_top": {"neighbours_A": {"C": [1.88]}, "next_atom_beyond_those_A": 2.28, "Voronoi_volume_A3": 13.5, "Bader_charge_e": 0.5}, "top_over_its_two_ends_eV": {"r²SCAN": [1.1, 1.18]}, "top_over_the_lowest_form_eV": {"r²SCAN": 1.26}}], "lowest_route_in_any_direction": {"hops_in_a_repeat": 6, "repeat_A": 4.53, "highest_hop": 2, "migration_barrier_eV": {"r²SCAN": 1.26, "PBEsol": 1.55, "RPBE": 1.37}}}], "at_the_interface": [{"defect": "C in place of Si, with one Si vacancy", "searched": {"PET-MAD": {"starts": 292, "forms": 353, "paths": 263}, "r²SCAN": {"forms": 37, "paths": 23, "further_tops_looked_at": 22}}, "forms": [{"form": "A", "C": {"height_A": -1.39, "neighbours_A": {"Si": [1.89, 1.9]}, "next_atom_beyond_those_A": 2.25, "Voronoi_volume_A3": 14.2, "from_the_nearest_Si_site_A": 0.81, "Bader_charge_e": -2.1}, "emptiest_Si_site_before_it_was_emptied": {"height_A": -1.76, "neighbours_A": {"Si": [2.55, 2.61, 2.62, 2.69], "Mo": [2.57, 2.57, 2.64, 2.66]}, "next_atom_beyond_those_A": 3.15, "Voronoi_volume_A3": 15.8}, "nearest_atom_to_that_site_now_A": 2.58, "C_to_that_A": 3.11, "host_atoms_well_off_their_sites": 1, "over_the_lowest_form_eV": {"r²SCAN": 0.0}}, {"form": "B", "C": {"height_A": -1.88, "neighbours_A": {"Mo": [1.94, 2.13, 2.17, 2.21]}, "next_atom_beyond_those_A": 3.05, "Voronoi_volume_A3": 16.0, "from_the_nearest_Si_site_A": 1.49, "Bader_charge_e": -1.22}, "emptiest_Si_site_before_it_was_emptied": {"height_A": -1.73, "neighbours_A": {"Si": [2.54, 2.6, 2.62, 2.74, 3.04, 3.16, 3.23], "Mo": [2.58, 2.58, 2.6, 2.69]}, "next_atom_beyond_those_A": 3.62, "Voronoi_volume_A3": 17.1}, "nearest_atom_to_that_site_now_A": 2.54, "C_to_that_A": 3.74, "over_the_lowest_form_eV": {"r²SCAN": 0.11}}, {"form": "C", "C": {"height_A": -1.78, "neighbours_A": {"Si": [1.89], "Mo": [2.15, 2.18, 2.18]}, "next_atom_beyond_those_A": 3.01, "Voronoi_volume_A3": 15.8, "from_the_nearest_Si_site_A": 0.92, "Bader_charge_e": -1.61}, "emptiest_Si_site_before_it_was_emptied": {"height_A": -1.76, "neighbours_A": {"Si": [2.55, 2.61, 2.62, 2.69], "Mo": [2.57, 2.57, 2.64, 2.66]}, "next_atom_beyond_those_A": 3.15, "Voronoi_volume_A3": 15.8}, "nearest_atom_to_that_site_now_A": 2.49, "C_to_that_A": 3.25, "over_the_lowest_form_eV": {"r²SCAN": 1.2}}, {"form": "D", "C": {"height_A": -3.05, "neighbours_A": {"Si": [1.87, 1.94]}, "next_atom_beyond_those_A": 2.27, "Voronoi_volume_A3": 13.5, "from_the_nearest_Si_site_A": 1.5, "Bader_charge_e": -2.0}, "emptiest_Si_site_before_it_was_emptied": {"height_A": -1.71, "neighbours_A": {"Si": [2.5, 2.62, 2.63, 2.63, 2.8], "Mo": [2.58, 2.59, 2.6, 2.63]}, "next_atom_beyond_those_A": 3.21, "Voronoi_volume_A3": 15.9}, "nearest_atom_to_that_site_now_A": 1.94, "C_to_that_A": 1.94, "over_the_lowest_form_eV": {"r²SCAN": 1.42}}, {"form": "E", "C": {"height_A": -2.78, "neighbours_A": {"Si": [1.93, 1.98, 2.13]}, "next_atom_beyond_those_A": 2.44, "Voronoi_volume_A3": 12.1, "from_the_nearest_Si_site_A": 1.66, "Bader_charge_e": -2.08}, "emptiest_Si_site_before_it_was_emptied": {"height_A": -4.01, "neighbours_A": {"Mo": [2.55, 2.61, 2.61, 2.61, 2.61], "Si": [2.61, 2.61, 2.63, 2.64, 2.64, 3.18, 3.19, 3.21, 3.27]}, "next_atom_beyond_those_A": 4.07, "Voronoi_volume_A3": 13.4}, "nearest_atom_to_that_site_now_A": 1.76, "C_to_that_A": 1.76, "host_atoms_well_off_their_sites": 1, "over_the_lowest_form_eV": {"r²SCAN": 1.78}}, {"form": "F", "C": {"height_A": -1.79, "neighbours_A": {"Si": [1.89], "Mo": [2.14, 2.14, 2.15]}, "next_atom_beyond_those_A": 2.98, "Voronoi_volume_A3": 15.3, "from_the_nearest_Si_site_A": 0.95, "Bader_charge_e": -1.64}, "emptiest_Si_site_before_it_was_emptied": {"height_A": -3.99, "neighbours_A": {"Mo": [2.53, 2.61, 2.61, 2.61, 2.63], "Si": [2.61, 2.61, 2.62, 2.64, 2.66, 3.18, 3.19, 3.22, 3.23]}, "next_atom_beyond_those_A": 4.07, "Voronoi_volume_A3": 13.4}, "nearest_atom_to_that_site_now_A": 2.39, "C_to_that_A": 3.18, "over_the_lowest_form_eV": {"r²SCAN": 2.16}}], "main_hops": [{"hop": 1, "between_forms": ["E", "D"], "atoms_that_move_A": [["C", 2.1], ["Si", 1.47]], "C_at_the_top": {"height_A": -3.27, "neighbours_A": {"Si": [1.96, 2.03, 2.37], "Mo": [2.28, 2.3, 2.41]}, "next_atom_beyond_those_A": 2.99, "Voronoi_volume_A3": 12.2, "Bader_charge_e": -1.69}, "top_over_its_two_ends_eV": {"r²SCAN": [0.82, 1.18]}, "top_over_the_lowest_form_eV": {"r²SCAN": 2.6}}, {"hop": 2, "between_forms": ["one that isn't listed", "F"], "atoms_that_move_A": [["Si", 1.41]], "Si_at_the_top": {"height_A": -1.9, "neighbours_A": {"C": [2.33], "Mo": [2.39, 2.44], "Si": [2.47]}, "next_atom_beyond_those_A": 2.77, "Voronoi_volume_A3": 19.2, "Bader_charge_e": 0.16}, "top_over_the_lowest_form_eV": {"r²SCAN": 2.84}}, {"hop": 3, "between_forms": ["C", "F"], "atoms_that_move_A": [["Si", 3.18]], "Si_at_the_top": {"height_A": -2.0, "neighbours_A": {"Mo": [2.36, 2.5, 2.65], "Si": [2.46], "C": [2.57]}, "next_atom_beyond_those_A": 2.97, "Voronoi_volume_A3": 18.3, "Bader_charge_e": 0.13}, "top_over_its_two_ends_eV": {"r²SCAN": [1.69, 0.73]}, "top_over_the_lowest_form_eV": {"r²SCAN": 2.89}}], "lowest_route_along_[-111]": {"hops_in_a_repeat": 28, "repeat_A": {"[-111]": 6.81, "the normal to [-111]": 11.76}, "highest_hop": 3, "migration_barrier_eV": {"r²SCAN": 2.89, "PBEsol": 2.81, "RPBE": 2.48}}, "lowest_route_along_the_normal_to_[-111]": {"hops_in_a_repeat": 28, "repeat_A": {"[-111]": 6.81, "the normal to [-111]": 11.76}, "highest_hop": 3, "migration_barrier_eV": {"r²SCAN": 2.89, "PBEsol": 2.81, "RPBE": 2.48}}}], "result": {"in the perfect crystal": {"migration_barrier_eV": {"r²SCAN": 1.26, "PBEsol": 1.55, "RPBE": 1.37}}, "along [-111]": {"migration_barrier_eV": {"r²SCAN": 2.89, "PBEsol": 2.81, "RPBE": 2.48}}, "along the normal to [-111]": {"migration_barrier_eV": {"r²SCAN": 2.89, "PBEsol": 2.81, "RPBE": 2.48}}, "segregation_energy_eV_negative_if_bound": {"r²SCAN": -1.94, "PBEsol": -1.86, "RPBE": -1.76}, "easiest_top_over_the_lowest_state_in_the_perfect_crystal_eV": {"r²SCAN": 0.95, "PBEsol": 0.96, "RPBE": 0.72}, "easiest_direction_less_the_perfect_crystal_eV": {"r²SCAN": 1.63, "PBEsol": 1.26, "RPBE": 1.12}, "agreement": "The methods agree on the sign. In r²SCAN, PBEsol and RPBE the migration barrier is higher along the interface. They span 0.51 eV, or 31% of the largest.", "with_the_segregation_energy_counted": {"about": "That difference plus the segregation energy is the change in the activation energy of the flux that this defect carries, while it's dilute and in equilibrium with the perfect crystal. A strongly bound one soon fills its sites, and then gains less. Another defect may carry more.", "easiest_direction_less_the_perfect_crystal_eV": {"r²SCAN": -0.31, "PBEsol": -0.59, "RPBE": -0.64}, "agreement": "The methods agree on the sign. In r²SCAN, PBEsol and RPBE that flux has a lower activation energy along the interface. They span 0.33 eV, or 52% of the largest."}, "log10_rates": {"about": "The common logarithm of (kT/h) exp(−E/kT), per second, with that migration barrier as E. The prefactor is assumed, and entropies and correlation are left out, so it may be off by a few powers of ten. It's for a defect that is already there.", "at_100_C": {"easiest direction": {"r²SCAN": -26.1, "PBEsol": -25.1, "RPBE": -20.6, "spread": 5.5}, "perfect crystal": {"r²SCAN": -4.1, "PBEsol": -8.0, "RPBE": -5.6, "spread": 3.9}}, "at_400_C": {"easiest direction": {"r²SCAN": -8.5, "PBEsol": -7.9, "RPBE": -5.4, "spread": 3.1}, "perfect crystal": {"r²SCAN": 3.7, "PBEsol": 1.5, "RPBE": 2.9, "spread": 2.2}}}}, "structures": {"of": "C in place of Si, with one Si vacancy, at the interface, relaxed in r²SCAN", "cell_A": [[13.5521, 0.0, 0.0], [6.7438, 11.755, 0.0], [-0.2335, 0.089, 22.9267]], "interface_at_z_A": 11.46, "symbols": "Mo Mo Mo Mo Mo Mo Mo Mo Mo O O O O O O O O O O O O O O Si Si Si Si Si Si Si Si Si Si Si Si Si Si Si Si Si Si Si Si Si Si Si Si Si Mo Mo Mo Mo Mo Mo Mo Mo Mo Mo Mo Mo Mo Mo Mo Mo Mo Mo Mo Mo Mo Mo Mo Mo Mo Mo Mo Mo Mo Mo Mo Mo Mo Mo Mo Mo O O O O O O O O O O O O O O O O O O O O O O O O O O O O O O O O O O O O O O O O O O O O O O O O O O O O O O O O O O O O O O O O O O O O O O Mo Mo Si Si Si Si Si Si Si Si Si Si Si Si Si Si Si Si Si Si Si Si Si Si Si Si Si Si Si Si Si Si Si Si Si Si Si Si Si Si Si Si Si Si Si Si Si Si Si Si Si Si Si Si Si Si Si Si Si Si Si Si Si Si Si Si Si Si Si Si Si Si Si Si Si Si Si Si Si Si Si Si Si Si Si Si Si Si Si Si Si Si Si Si Si Si Si Si Si Si Si Si Si Si C", "lowest_form_A": [[9.69, 11.63, 0.64], [14.15, 11.67, 0.77], [5.17, 3.84, 0.82], [18.68, 11.58, 0.72], [9.67, 3.85, 0.74], [7.37, 7.8, 0.74], [14.16, 3.92, 0.7], [11.91, 7.84, 0.81], [16.52, 7.82, 0.68], [17.23, 10.8, 21.85], [2.8, 5.29, 21.49], [13.62, 8.91, 21.53], [11.55, 3.5, 20.9], [8.48, 7.14, 22.01], [7.43, 2.56, 21.69], [2.37, 0.24, 21.64], [16.38, 7.92, 21.61], [1.94, 2.75, 22.06], [11.59, 6.01, 21.66], [11.33, 1.36, 22.0], [6.74, 5.06, 21.74], [12.47, 11.17, 21.88], [7.2, 9.37, 21.97], [5.21, 1.28, 0.84], [2.94, 2.71, 0.67], [9.55, 1.26, 0.92], [7.4, 2.48, 0.44], [7.38, 5.06, 0.49], [5.2, 6.38, 0.85], [13.56, 1.62, 1.1], [11.52, 3.01, 22.49], [11.93, 5.32, 0.37], [9.69, 6.48, 0.52], [9.78, 9.14, 0.86], [7.35, 10.4, 0.46], [16.52, 5.21, 0.25], [14.22, 6.48, 0.78], [14.21, 8.98, 0.28], [11.92, 10.47, 0.47], [18.68, 9.07, 0.96], [16.35, 10.42, 0.34], [10.86, 0.27, 20.84], [16.52, 6.66, 20.63], [13.0, 10.16, 20.71], [11.74, 5.02, 20.39], [7.98, 8.31, 20.95], [7.0, 3.8, 20.74], [2.15, 1.63, 20.87], [10.78, 9.74, 3.02], [15.32, 9.72, 3.02], [6.28, 1.89, 3.02], [6.28, 9.72, 3.03], [10.82, 1.86, 2.99], [8.54, 5.82, 2.94], [1.79, 1.88, 2.89], [13.06, 5.84, 2.96], [4.03, 5.83, 3.02], [11.92, 7.77, 5.22], [16.44, 7.75, 5.28], [14.16, 11.68, 5.24], [7.4, 7.76, 5.25], [18.68, 11.68, 5.25], [9.67, 3.85, 5.2], [9.63, 11.7, 5.21], [14.19, 3.83, 5.2], [5.13, 3.86, 5.26], [13.02, 5.77, 7.44], [3.96, 5.79, 7.61], [15.3, 9.72, 7.51], [8.51, 5.78, 7.49], [6.25, 9.69, 7.52], [10.78, 1.91, 7.46], [10.76, 9.73, 7.46], [1.74, 1.88, 7.46], [6.28, 1.89, 7.48], [14.11, 3.81, 9.74], [5.07, 3.83, 9.69], [16.5, 7.74, 9.77], [9.7, 3.86, 9.76], [7.46, 7.71, 9.74], [18.67, 11.67, 9.65], [11.93, 7.79, 9.67], [9.56, 11.68, 9.65], [14.1, 11.72, 9.7], [15.85, 9.75, 12.96], [15.49, 5.09, 12.68], [11.43, 8.2, 13.18], [10.13, 3.71, 11.9], [6.43, 6.68, 12.95], [5.47, 1.39, 12.5], [0.9, 0.09, 12.76], [18.29, 8.77, 12.55], [4.02, 3.61, 12.05], [13.69, 7.06, 12.73], [12.58, 2.05, 12.51], [8.88, 5.92, 12.73], [7.71, 0.32, 13.22], [9.65, 10.24, 12.84], [16.5, 11.56, 14.71], [15.53, 6.9, 14.58], [11.52, 10.36, 14.59], [10.8, 4.89, 14.2], [6.77, 8.89, 14.28], [5.71, 3.45, 14.06], [14.38, 1.94, 14.54], [4.6, 7.34, 14.72], [3.46, 1.93, 14.08], [13.45, 5.21, 14.52], [12.38, 0.2, 14.4], [8.4, 3.69, 14.05], [14.22, 10.15, 14.92], [9.44, 8.59, 14.78], [18.16, 10.6, 16.47], [3.42, 5.8, 16.47], [12.59, 9.05, 16.57], [12.02, 3.94, 16.33], [7.66, 7.51, 16.3], [7.1, 2.41, 16.04], [2.44, 0.73, 16.29], [16.57, 8.44, 16.48], [2.46, 3.38, 15.98], [11.69, 6.56, 16.04], [10.99, 1.48, 16.22], [6.84, 5.03, 15.76], [12.72, 11.75, 16.38], [7.95, 10.16, 16.22], [16.24, 10.37, 18.24], [14.81, 4.93, 17.69], [10.72, 8.11, 18.05], [10.04, 3.22, 17.92], [6.09, 6.33, 17.95], [5.4, 1.86, 18.05], [7.31, 11.8, 18.07], [4.89, 8.74, 18.32], [3.7, 3.9, 18.23], [13.23, 7.08, 18.07], [12.48, 2.16, 18.23], [8.64, 5.48, 17.58], [7.91, 0.81, 17.93], [9.71, 10.6, 18.14], [9.57, 0.61, 19.95], [15.38, 6.71, 19.48], [11.71, 9.81, 19.78], [10.55, 5.35, 19.33], [6.84, 7.83, 19.92], [5.59, 3.52, 20.02], [0.76, 1.69, 20.05], [4.43, 6.69, 19.91], [3.44, 1.94, 19.92], [13.21, 5.12, 19.74], [18.89, 11.85, 19.87], [8.21, 4.04, 19.69], [14.13, 10.84, 19.79], [9.23, 8.9, 20.12], [11.99, 2.6, 10.71], [5.03, 9.12, 10.22], [13.06, 11.02, 2.91], [4.02, 0.56, 2.95], [17.54, 11.03, 2.89], [8.52, 0.55, 3.01], [8.56, 3.2, 2.91], [6.29, 4.48, 2.94], [8.54, 11.03, 2.9], [13.06, 0.47, 3.07], [13.04, 3.3, 2.93], [10.8, 4.5, 2.86], [10.81, 7.13, 2.94], [8.5, 8.41, 2.94], [4.04, 3.23, 2.97], [15.3, 4.53, 2.91], [15.35, 7.14, 2.93], [13.05, 8.45, 2.92], [6.3, 7.11, 2.99], [17.53, 8.42, 3.03], [14.18, 9.08, 5.21], [11.91, 10.37, 5.24], [5.15, 9.07, 5.26], [16.41, 10.36, 5.22], [9.7, 1.25, 5.21], [7.41, 2.54, 5.24], [9.66, 9.08, 5.21], [7.39, 10.36, 5.26], [0.65, 1.24, 5.21], [11.92, 2.55, 5.22], [11.92, 5.16, 5.23], [9.64, 6.44, 5.18], [5.17, 1.24, 5.2], [2.88, 2.54, 5.21], [2.88, 5.16, 5.27], [14.16, 6.46, 5.19], [7.42, 5.16, 5.2], [5.12, 6.45, 5.24], [15.28, 7.1, 7.46], [13.06, 8.38, 7.54], [6.27, 7.1, 7.5], [17.57, 8.44, 7.58], [17.55, 11.03, 7.52], [8.54, 0.6, 7.48], [10.79, 7.11, 7.45], [8.53, 8.4, 7.5], [8.49, 11.01, 7.5], [13.03, 0.58, 7.47], [13.02, 3.18, 7.53], [10.77, 4.48, 7.52], [13.03, 11.02, 7.51], [4.01, 0.57, 7.43], [4.0, 3.2, 7.52], [15.24, 4.49, 7.52], [8.55, 3.2, 7.51], [6.27, 4.48, 7.51], [7.46, 5.09, 9.75], [5.25, 6.46, 9.74], [14.19, 9.12, 9.82], [16.36, 10.48, 9.77], [11.96, 5.15, 9.68], [9.7, 6.45, 9.68], [9.73, 9.04, 9.73], [16.69, 8.81, 11.96], [14.1, 1.25, 9.66], [9.77, 1.29, 9.72], [11.84, 10.37, 9.76], [5.08, 1.24, 9.63], [8.95, 11.37, 11.93], [2.82, 2.47, 9.7], [6.78, 0.6, 11.91], [7.33, 2.56, 9.75], [5.64, 7.92, 13.65], [4.64, 2.61, 13.2], [14.55, 6.02, 13.63], [13.42, 1.1, 13.52], [9.57, 4.5, 13.2], [15.27, 10.89, 13.96], [10.51, 9.34, 13.85], [17.91, 11.84, 15.45], [16.79, 7.12, 15.57], [12.77, 10.33, 15.62], [11.99, 5.16, 15.26], [7.95, 8.79, 15.39], [7.05, 3.64, 14.97], [2.29, 1.97, 15.23], [17.35, 9.53, 17.4], [2.71, 4.5, 17.11], [12.03, 7.67, 17.18], [11.39, 2.71, 17.18], [7.3, 6.07, 16.91], [6.6, 1.29, 17.11], [8.57, 11.28, 17.2], [5.54, 7.42, 19.03], [4.53, 2.79, 19.06], [14.16, 5.96, 18.76], [13.25, 1.0, 19.05], [9.35, 4.5, 18.64], [15.33, 11.52, 18.96], [10.34, 9.36, 19.03], [7.73, 6.76, 11.94], [12.37, 7.62, 11.99], [7.34, 10.32, 9.79], [16.25, 4.47, 11.31], [3.6, 5.6, 10.08]], "top_of_the_easiest_route_A": [[9.69, 11.63, 0.64], [14.15, 11.67, 0.77], [5.17, 3.84, 0.82], [18.68, 11.58, 0.72], [9.67, 3.85, 0.74], [7.37, 7.8, 0.74], [14.16, 3.92, 0.7], [11.91, 7.84, 0.81], [16.52, 7.82, 0.68], [17.23, 10.8, 21.85], [2.8, 5.29, 21.49], [13.62, 8.91, 21.53], [11.55, 3.5, 20.9], [8.48, 7.14, 22.01], [7.43, 2.56, 21.69], [2.37, 0.24, 21.64], [16.38, 7.92, 21.61], [1.94, 2.75, 22.06], [11.59, 6.01, 21.66], [11.33, 1.36, 22.0], [6.74, 5.06, 21.74], [12.47, 11.17, 21.88], [7.2, 9.37, 21.97], [5.21, 1.28, 0.84], [2.94, 2.71, 0.67], [9.55, 1.26, 0.92], [7.4, 2.48, 0.44], [7.38, 5.06, 0.49], [5.2, 6.38, 0.85], [13.56, 1.62, 1.1], [11.52, 3.01, 22.49], [11.93, 5.32, 0.37], [9.69, 6.48, 0.52], [9.78, 9.14, 0.86], [7.35, 10.4, 0.46], [16.52, 5.21, 0.25], [14.22, 6.48, 0.78], [14.21, 8.98, 0.28], [11.92, 10.47, 0.47], [18.68, 9.07, 0.96], [16.35, 10.42, 0.34], [10.86, 0.27, 20.84], [16.52, 6.66, 20.63], [13.0, 10.16, 20.71], [11.74, 5.02, 20.39], [7.98, 8.31, 20.95], [7.0, 3.8, 20.74], [2.15, 1.63, 20.87], [10.79, 9.75, 3.01], [15.32, 9.72, 3.02], [6.29, 1.89, 3.01], [6.3, 9.73, 3.01], [10.83, 1.87, 2.98], [8.55, 5.82, 2.93], [1.8, 1.89, 2.88], [13.07, 5.84, 2.96], [4.03, 5.83, 3.01], [11.91, 7.76, 5.17], [16.45, 7.77, 5.24], [14.18, 11.7, 5.23], [7.4, 7.76, 5.22], [18.7, 11.69, 5.22], [9.68, 3.85, 5.2], [9.64, 11.72, 5.18], [14.2, 3.85, 5.19], [5.16, 3.85, 5.24], [13.07, 5.77, 7.5], [4.0, 5.83, 7.49], [15.36, 9.76, 7.54], [8.53, 5.78, 7.47], [6.27, 9.72, 7.47], [10.81, 1.91, 7.45], [10.71, 9.75, 7.43], [1.78, 1.9, 7.44], [6.31, 1.87, 7.49], [14.27, 3.72, 9.8], [5.12, 3.86, 9.67], [16.42, 7.99, 9.67], [9.73, 3.8, 9.79], [7.43, 7.71, 9.72], [18.75, 11.69, 9.63], [11.73, 7.68, 9.76], [9.6, 11.67, 9.63], [14.17, 11.61, 9.66], [15.82, 9.71, 12.9], [15.38, 4.91, 13.1], [11.43, 8.14, 13.26], [10.06, 3.69, 11.93], [6.36, 6.64, 12.95], [5.46, 1.31, 12.5], [0.9, 0.05, 12.74], [18.28, 8.74, 12.55], [3.7, 3.35, 12.24], [13.63, 6.94, 12.74], [12.54, 1.98, 12.57], [8.79, 5.89, 12.74], [7.74, 0.3, 13.16], [9.65, 10.19, 12.81], [16.51, 11.46, 14.69], [15.38, 6.96, 14.69], [11.47, 10.34, 14.62], [10.67, 4.85, 14.25], [6.7, 8.83, 14.32], [5.62, 3.37, 14.07], [14.39, 1.88, 14.53], [4.49, 7.3, 14.69], [3.5, 1.68, 14.24], [13.29, 5.25, 14.7], [12.4, 0.13, 14.43], [8.29, 3.65, 14.04], [14.17, 10.13, 14.86], [9.38, 8.56, 14.76], [18.16, 10.56, 16.49], [3.37, 5.76, 16.45], [12.57, 8.97, 16.52], [11.9, 3.9, 16.39], [7.65, 7.42, 16.28], [7.04, 2.33, 16.02], [2.35, 0.68, 16.39], [16.56, 8.41, 16.53], [2.45, 3.31, 15.99], [11.48, 6.52, 16.13], [10.93, 1.43, 16.21], [6.76, 4.96, 15.78], [12.72, 11.66, 16.42], [7.91, 10.07, 16.27], [16.26, 10.34, 18.29], [14.83, 4.84, 17.74], [10.74, 8.08, 18.12], [10.0, 3.12, 18.0], [6.1, 6.28, 17.98], [5.41, 1.79, 18.08], [7.27, 11.68, 18.15], [4.91, 8.71, 18.33], [3.74, 3.86, 18.2], [13.25, 7.01, 18.0], [12.48, 2.07, 18.21], [8.63, 5.37, 17.54], [7.93, 0.77, 17.91], [9.71, 10.55, 18.16], [9.57, 0.62, 19.94], [15.38, 6.71, 19.47], [11.72, 9.82, 19.78], [10.56, 5.32, 19.3], [6.86, 7.82, 19.92], [5.6, 3.51, 20.0], [0.76, 1.68, 20.03], [4.43, 6.68, 19.93], [3.44, 1.94, 19.92], [13.21, 5.13, 19.76], [18.9, 11.82, 19.9], [8.22, 4.05, 19.72], [14.14, 10.84, 19.8], [9.24, 8.9, 20.16], [12.04, 2.52, 10.77], [5.19, 9.1, 10.26], [13.07, 11.02, 2.91], [4.03, 0.56, 2.94], [17.55, 11.03, 2.89], [8.53, 0.55, 3.0], [8.57, 3.2, 2.91], [6.3, 4.48, 2.93], [8.55, 11.04, 2.89], [13.07, 0.47, 3.06], [13.05, 3.31, 2.93], [10.8, 4.5, 2.86], [10.82, 7.13, 2.96], [8.51, 8.41, 2.93], [4.05, 3.23, 2.97], [15.31, 4.53, 2.9], [15.34, 7.15, 2.93], [13.06, 8.46, 2.93], [6.31, 7.11, 2.97], [17.53, 8.42, 3.01], [14.18, 9.08, 5.28], [11.94, 10.33, 5.26], [5.17, 9.09, 5.22], [16.43, 10.38, 5.2], [9.71, 1.25, 5.2], [7.43, 2.54, 5.23], [9.67, 9.07, 5.2], [7.41, 10.36, 5.24], [0.67, 1.26, 5.21], [11.94, 2.56, 5.21], [11.94, 5.18, 5.24], [9.66, 6.45, 5.19], [5.19, 1.23, 5.19], [2.89, 2.55, 5.2], [2.88, 5.16, 5.23], [14.14, 6.49, 5.21], [7.44, 5.16, 5.19], [5.14, 6.46, 5.21], [15.32, 7.1, 7.37], [14.04, 7.27, 9.46], [6.29, 7.12, 7.48], [17.63, 8.45, 7.5], [17.58, 11.05, 7.48], [8.57, 0.6, 7.44], [10.85, 7.16, 7.44], [8.54, 8.39, 7.48], [8.52, 11.0, 7.46], [13.07, 0.61, 7.44], [13.05, 3.22, 7.55], [10.81, 4.49, 7.54], [13.02, 10.99, 7.48], [4.03, 0.57, 7.41], [4.05, 3.22, 7.48], [15.3, 4.5, 7.57], [8.57, 3.19, 7.5], [6.29, 4.48, 7.49], [2.87, 5.38, 9.78], [7.46, 5.08, 9.73], [5.11, 6.47, 9.72], [16.62, 10.56, 9.82], [12.07, 5.07, 9.78], [9.7, 6.34, 9.65], [9.65, 9.1, 9.68], [16.68, 8.7, 11.98], [14.18, 1.24, 9.66], [9.83, 1.29, 9.7], [11.85, 10.2, 9.75], [5.13, 1.18, 9.63], [8.98, 11.35, 11.91], [2.92, 2.43, 9.66], [6.78, 0.56, 11.86], [7.36, 2.52, 9.76], [5.58, 7.87, 13.67], [4.57, 2.43, 13.28], [14.41, 6.0, 13.81], [13.42, 1.03, 13.54], [9.47, 4.47, 13.22], [15.26, 10.84, 13.91], [10.49, 9.31, 13.86], [17.89, 11.78, 15.45], [16.71, 7.1, 15.6], [12.74, 10.28, 15.61], [11.82, 5.13, 15.36], [7.91, 8.73, 15.41], [6.96, 3.57, 14.97], [2.27, 1.87, 15.3], [17.36, 9.5, 17.44], [2.71, 4.44, 17.11], [12.0, 7.62, 17.2], [11.33, 2.63, 17.21], [7.28, 5.99, 16.91], [6.59, 1.23, 17.12], [8.52, 11.19, 17.26], [5.56, 7.39, 19.04], [4.54, 2.76, 19.06], [14.18, 5.93, 18.75], [13.25, 0.95, 19.07], [9.35, 4.45, 18.65], [15.34, 11.5, 18.97], [10.35, 9.35, 19.06], [7.65, 6.72, 11.93], [12.29, 7.53, 12.02], [7.38, 10.33, 9.74], [15.77, 4.04, 11.77], [14.98, 9.65, 9.64]]}, "run_times": ["search for forms and paths on the learned potential PET-MAD (259 atoms): 25,933 s on 16 vCPUs (AMD EPYC).", "r²SCAN relaxations of forms, paths and saddles in the DFT code, 14 runs (259 atoms): 15 to 473 s each on one H100.", "force constants on the learned potential PET-MAD, from which DFT's optimiser starts, 11 runs (259 atoms): 116 to 981 s each on 8 vCPUs (AMD EPYC, AMD EPYC 9755, Intel Xeon).", "search for forms and paths on the learned potential PET-MAD, 16 runs (80 to 259 atoms): 2 to 3,977 s each on 8 vCPUs (AMD EPYC, AMD EPYC 9755, Intel Xeon).", "r²SCAN single point, with a search for lower electronic states, in the DFT code, 12 runs (259 to 432 atoms): 69 to 108 s each on one H100.", "PBEsol stresses of the perfect crystal, for its lattice, in the DFT code (3 atoms): 20 s on 16 vCPUs (AMD EPYC).", "PBEsol single point, with a search for lower electronic states, in the DFT code, 5 runs (259 to 432 atoms): 33 to 59 s each on one H100.", "RPBE stresses of the perfect crystal, for its lattice, in the DFT code (3 atoms): 19 s on 16 vCPUs (AMD EPYC).", "RPBE single point, with a search for lower electronic states, in the DFT code, 5 runs (259 to 432 atoms): 35 to 39 s each on one H100.", "PBEsol single point, with a search for lower electronic states, in the DFT code (260 atoms): 483 s on 32 vCPUs (Intel Xeon).", "RPBE single point, with a search for lower electronic states, in the DFT code (260 atoms): 374 s on 32 vCPUs (AMD EPYC).", "r²SCAN relaxations of forms, paths and saddles in the DFT code, 8 runs (80 atoms): 77 to 652 s each on 8 vCPUs (AMD EPYC 9755).", "r²SCAN single point, with a search for lower electronic states, in the DFT code, 8 runs (80 to 81 atoms): 231 to 623 s each on 8 vCPUs (AMD EPYC, AMD EPYC 9755).", "PBEsol single point, with a search for lower electronic states, in the DFT code, 5 runs (80 to 81 atoms): 141 to 253 s each on 8 vCPUs (AMD EPYC, AMD EPYC 9755).", "RPBE single point, with a search for lower electronic states, in the DFT code, 5 runs (80 to 81 atoms): 194 to 275 s each on 8 vCPUs (AMD EPYC, AMD EPYC 9755).", "r²SCAN relaxation (80 atoms): 81 s on 8 vCPUs (AMD EPYC 9755).", "rev-vdW-DF2 stresses of the perfect crystal, for its lattice, in the DFT code (3 atoms): 36 s on 16 vCPUs (Intel Xeon).", "rev-vdW-DF2 single point, with a search for lower electronic states, in the DFT code, 2 runs (80 to 81 atoms): 119 to 184 s each on 8 vCPUs (AMD EPYC, AMD EPYC 9755).", "r²SCAN relaxation (431 atoms): 20 s on one H100.", "rev-vdW-DF2 single point, with a search for lower electronic states, in the DFT code, 2 runs (431 to 432 atoms): 34 s each on one H100."]}